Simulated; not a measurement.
{"formula": "PuH2CP2O6", "space_group": "C2/m", "property": "electronic permittivity and Born charges", "method": {"name": "HSE06 perturbation theory, with the ions held, on the structure from r²SCAN, in its magnetic order and averaged over that order's domains", "program": "dft", "known_error": "In our tests of HSE06 on 15 magnetic insulators, beside four in which it gave no value or didn't finish, the electronic permittivity was typically 6% from the measured one, and no crystal's mean error was much over 10%, except in two compounds of Eu, whose values were 20 and 51% too high, but no tested crystal was molecular or hydrogen-bonded."}, "notes": ["The indices and the reflectance, at normal incidence, hold well below the gap and above the vibrations, and the polarisability is by Clausius and Mossotti's relation. A single permittivity is a mean over directions, and the single index and the reflectance follow from the mean electronic permittivity. The principal indices are listed lowest first, and the birefringence is their spread.", "Tensors have x along a and y in the plane of a and b, and a Born tensor is that of the atom at its site's listed position, with a row for each direction of the field. An element's sites are numbered in the structure's order.", "The structure's stability wasn't tested in HSE06.", "The values leave out spin–orbit coupling.", "The remaining notes are on the crystal's structure and ground state.", "A partly filled 5f shell has several states in r²SCAN, and a calculation can end in one that is up to 0.1 eV per atom above the lowest, with another gap and another ranking of the magnetic orders.", "r²SCAN puts the filled 5f levels of plutonium too high and the empty ones too low, so the real gap may be much wider than r²SCAN's, as it was by 1.5 to 2 eV in our tests of three dioxides.", "r²SCAN can choose the wrong magnetic order, or give one to a crystal that really has none."], "caution": "Some of these results are doubtful; see the notes after them.", "values": {"electronic_permittivity": 3.27, "refractive_index": 1.81, "principal_refractive_indices": [1.733, 1.813, 1.879], "birefringence": 0.146, "reflectance_below_the_gap": 0.083, "electronic_polarisability_Å3_per_formula_unit": 14.4, "electronic_permittivity_tensor": [[3.07, 0, 0.18], [0, 3.29, 0], [0.18, 0, 3.46]], "born_charges_e": [{"site": "Pu", "mean": 5.2, "tensor": [[5.13, 0, 0.31], [0, 4.61, 0], [0.05, 0, 5.85]]}, {"site": "H1", "mean": 0.14, "tensor": [[0.17, 0, 0.07], [0, 0.1, 0], [-0.01, 0, 0.15]]}, {"site": "H2", "mean": 0.12, "tensor": [[0.19, 0, -0.01], [0, 0.09, 0], [0.08, 0, 0.08]]}, {"site": "C", "mean": -0.98, "tensor": [[-0.67, 0, -0.04], [0, -1.42, 0], [-0.11, 0, -0.85]]}, {"site": "P", "mean": 3.61, "tensor": [[2.92, 0.01, 0.31], [0.67, 3.62, -0.38], [0.7, 0.67, 4.3]]}, {"site": "O1", "mean": -1.74, "tensor": [[-1.69, -0.43, -0.45], [-0.48, -1.83, -0.52], [-0.47, -0.84, -1.7]]}, {"site": "O2", "mean": -2.09, "tensor": [[-1.11, 0.08, -0.48], [0.02, -1.67, 0.99], [-0.53, 0.97, -3.49]]}, {"site": "O3", "mean": -2.02, "tensor": [[-2.52, 0.33, 0.45], [0.32, -1.81, -0.62], [0.3, -0.78, -1.72]]}]}, "structure": {"cell": {"a": 8.258, "b": 13.754, "c": 5.399, "beta": 113.79}, "sites": [["Pu", "4g", 0, 0.2305, 0], ["H", "4i", 0.0942, 0, 0.7581], ["H", "4i", 0.3181, 0, 0.9844], ["C", "4i", 0.2296, 0, 0.7691], ["P", "8j", 0.2429, 0.3846, 0.3641], ["O", "8j", 0.0482, 0.3602, 0.2862], ["O", "8j", 0.1434, 0.12, 0.3329], ["O", "8j", 0.2015, 0.1922, 0.7982]], "relaxed_in": "r²SCAN", "starting_structure": "a calculated one from the Materials Project"}, "ground_state": {"method": "r²SCAN", "program": "dft", "energy_above_hull_meV_per_atom": 67, "magnetic_order": "ferromagnetic", "kind_of_order_is_decided_in_this_method": false}, "notes_on_the_results": {"notes": ["Where the gap without exact exchange is narrow or closed, as it is here, HSE06's electronic permittivity can be far off.", "The remaining notes are on the crystal's structure and ground state.", "The ground state's moments on plutonium are the spins alone, without the orbital moments that spin–orbit coupling brings. The real moments on plutonium, and their order, may be quite different, or they may vanish.", "The magnetic order is undecided, since the lowest states are too close to rank with confidence.", "The gap depends on the order: in r²SCAN and on the same k-points, another state, with opposed spins and no net moment, has a gap that is 0.13 eV wider.", "A distortion to a lower symmetry strains the crystal by up to 1.0% and shifts atoms by up to 0.06 Å, which is averaged out in the structure that is given."]}, "run_times": {"this_property": ["HSE06 single point (24 atoms, 24 k-points, spin-polarised): 19 min on 16 vCPUs (Intel Xeon).", "HSE06 DFPT permittivity and Born charges with their ground state (24 atoms, 24 k-points, spin-polarised): 23 min on 32 vCPUs (Intel Xeon).", "Together these used 17 vCPU-hours."]}}